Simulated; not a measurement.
{"material": "amorphous As₂₇Ge₅Se₆₈", "nominal_atomic_percent": {"As": 27.0, "Ge": 5.0, "Se": 68.0}, "how_its_cells_were_made": "A learned potential (a NEP) cooled 6 melts of about 100 atoms (starting temperature 1200 K) at 0.7 K/ps, under 0.3 GPa, and another, PET-MAD, annealed them. VASP, in r²SCAN+rVV10 without spin, then relaxed each glass's atoms and volume at 0 K. The melts were cooled under a load, which was chosen to bring six trial glasses near their measured densities. So fast a quench leaves more disorder than a real glass has, and the composition may really crystallise or unmix.", "cells": 6, "density": {"method": "The volume that VASP's r²SCAN+rVV10 gave after the learned potential's quench.", "known_error": "It was about 4% under the measured density in 32 chalcogenide glasses and films.", "g_per_cm3": 4.31}, "thermal_conductivity": {"method": "Calculated by the harmonic theory of Allen and Feldman, in r²SCAN+rVV10 without spin, by our plane-wave PAW DFT code. That relaxed each cell's atoms again at its volume, to 0.003 eV/Å, and found its force constants by perturbation theory, at 300 eV and Γ. They were interpolated to 4×4×4 wavevectors, with the long-ranged forces of the Born charges. Those forces are left out in cells 2 and 4, where the filled and empty levels at that k-point, which may be a defect's, lie within 0.5 eV, and the levels there are smeared by 0.05 eV. A mode's diffusivity sums its couplings to the others by the heat flux, and we gave that sum's delta function a Gaussian's standard deviation of 0.36 to 0.39 meV, which is four spacings of the lower half of the modes. The modes have Bose–Einstein statistics, and the structure is frozen at every temperature. Anharmonicity, the long free paths of sound waves, any electrons' heat and a film's interfaces are left out.", "known_error": "It usually reads low, and it failed its check on changes. For about 35 chalcogenide glasses and films at room temperature, it gave a median of about 0.75 of the measured value, and 0.6 to 1.15 for eight in ten. Most bulk selenides read about 0.7, as did Ge₂Sb₂Te₅, the best-measured film, while one laboratory's films and two Te-rich glasses mostly read high. It followed the changes among bulk Ge–Ga–Se glasses, but among like tellurides it did worse than assuming none. Other temperatures are unchecked, and many such glasses soften or crystallise below 600 K.", "numerical_tests": "In tests on about ten chalcogenide cells, another k-point moved the value at 300 K by up to 4%, and the recommended 500 eV by about 1% at most. Leaving out the Born charges' forces lowered it by 2 to 6%. VASP's force constants, with our own sum, gave 7% more in one cell. Twice the atoms moved GeSe₂'s by −1 ± 3%.", "cautions": ["Some of these results are doubtful; see the notes after them."], "at_300_k_w_per_m_k": 0.139, "its_standard_error_over_the_cells": 0.005, "by_cell_at_300_k_w_per_m_k": {"1": 0.129, "2": 0.157, "3": 0.129, "4": 0.144, "5": 0.126, "6": 0.149}, "thermal_diffusivity_at_300_k_mm2_per_s": 0.105, "by_temperature_w_per_m_k": {"100 K": 0.125, "150 K": 0.133, "200 K": 0.136, "250 K": 0.138, "300 K": 0.139, "400 K": 0.14, "500 K": 0.14, "600 K": 0.141}, "notes_on_the_results": {"cautions": ["In cells 2 and 4, some interpolated modes away from Γ are imaginary, and are left out.", "Cell 4: It had an imaginary mode of 2.7 cm⁻¹ at Γ, and was pushed along that and relaxed again."]}}, "minimum_thermal_conductivity": {"method": "Cahill and Pohl's formula, for comparison, with the speeds of sound from Voigt's averages of VASP's r²SCAN+rVV10 elastic constants. For those a learned potential proposed how the ions follow a strain.", "known_error": "It reads high. For about 35 chalcogenides, the value at 300 K was a median 1.3 times the measured one, and 1.1 to 2.1 for eight in ten. Such cells' Young's moduli average about 14% under the measured ones, so the speeds are probably a little low.", "longitudinal_and_transverse_speeds_km_per_s": [2.1, 1.12], "at_300_k_w_per_m_k": 0.25, "at_high_temperature_w_per_m_k": 0.25}, "thermodynamics": {"method": "Our harmonic sums over the same r²SCAN+rVV10 modes of our DFT code, at constant volume.", "known_error": "They weren't checked against measurements. They leave out anharmonicity, expansion, the glass transition and the configurational entropy.", "heat_capacity_j_per_g_k": {"100 K": 0.224, "150 K": 0.267, "200 K": 0.288, "250 K": 0.299, "300 K": 0.305, "400 K": 0.312, "500 K": 0.315, "600 K": 0.317}, "vibrational_entropy_at_300_k_j_per_k_and_mole_of_atoms": 42.2, "zero_point_energy_mev_per_atom": 26.3}, "vibrations": {"method": "Our sums over the same harmonic r²SCAN+rVV10 modes and Allen–Feldman diffusivities of our DFT code, with the cells pooled. A participation ratio is 1 where all atoms share a mode's energy equally.", "known_error": "They weren't checked against measurements. In four cells of various glasses, VASP's wavenumbers agreed within about 5 cm⁻¹ (root mean square). So small a cell describes the lowest band poorly, and overstates a localised mode's participation ratio.", "columns": ["per cent of the modes", "their mean diffusivity in mm²/s", "per cent of the conductivity at 300 K", "their mean participation ratio at Γ", "per cent of the infrared intensity at Γ, by the Born charges of cells 1, 3, 5 and 6"], "by_wavenumber_per_cm": {"0 to 20": [3.4, 0.388, 13.3, 0.42, 0.1], "20 to 40": [9.9, 0.253, 25.0, 0.48, 0.6], "40 to 60": [10.7, 0.182, 19.4, 0.47, 1.3], "60 to 80": [10.2, 0.143, 14.3, 0.44, 2.5], "80 to 100": [9.6, 0.109, 10.3, 0.4, 2.4], "100 to 120": [8.6, 0.077, 6.4, 0.36, 3.4], "120 to 140": [5.7, 0.042, 2.3, 0.24, 2.4], "140 to 160": [2.6, 0.009, 0.2, 0.1, 0.3], "160 to 180": [0.3, 0.007, 0.0, 0.05, 0.4], "180 to 200": [2.2, 0.013, 0.3, 0.08, 7.1], "200 to 220": [5.4, 0.029, 1.4, 0.15, 25.2], "220 to 240": [9.4, 0.032, 2.7, 0.21, 21.5], "240 to 260": [9.2, 0.026, 2.1, 0.19, 13.4], "260 to 280": [9.1, 0.024, 1.9, 0.17, 10.6], "280 to 300": [3.1, 0.011, 0.3, 0.07, 5.9], "300 to 320": [0.7, 0.004, 0.0, 0.04, 2.7]}}, "dielectric_response": {"method": "Perturbation theory in r²SCAN+rVV10 by our DFT code, on one shifted k-point, with the ions' part from the harmonic modes at Γ. One soft mode can dominate that part in a cell, so these are medians over cells 1, 3, 5 and 6.", "known_error": "These weren't checked against measurements, and defect levels in a quenched cell's gap can inflate them. In 99 chalcogenide cells the electronic constant was a median 6% above that of a method in VASP, and the static one 9%.", "electronic_dielectric_constant": 7.31, "static_dielectric_constant": 9.73, "mean_born_charges_e": {"As": 1.65, "Ge": 2.42, "Se": -0.83}}, "run_times": ["r²SCAN+rVV10 relaxation, perturbation theory with a field and Allen–Feldman sums in our DFT code, 4 runs (97 to 103 atoms): 1,028 to 1,243 s each on 16 vCPUs (AMD EPYC).", "r²SCAN+rVV10 relaxation, perturbation theory and Allen–Feldman sums in our DFT code, 2 runs (103 atoms): 1,532 to 1,932 s each on 16 vCPUs (AMD EPYC)."]}